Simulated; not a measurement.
{"formula": "CsCu2Br3", "space_group": "Cmcm", "property": "spin–orbit splittings at the band edges", "method": {"name": "r²SCAN with spin–orbit coupling", "program": "dft", "known_error": "In our tests on 11 semiconductors with no atom heavier than tellurium, r²SCAN's split-off energies were typically 5% under the measured ones (in Carrier and Wei, arXiv:cond-mat/0403409), while its gaps are usually too narrow, and its spin splittings have had only one test against measurement (Sakano et al., arXiv:1205.3005)."}, "notes": ["The bands, and so the gap, were made self-consistent with spin–orbit coupling, with no atom moved.", "The crystal has an inversion, which with time reversal keeps every level twofold, so no band's spins are split.", "The remaining notes are on the crystal's structure and ground state.", "r²SCAN binds monovalent Cu in halides too weakly against divalent Cu and the metal, by 0.3 to 0.5 eV for each Cu atom in our tests against measurement. So it makes the real CuCl, CuBr and CuI unstable, and halides with less Cu too stable.", "r²SCAN+rVV10 puts Cu's and Ag's filled d levels too high, so such a compound's gap is typically 1 to 2 eV too narrow, and can close."], "caution": "The crystal's structure or ground state is in some doubt; see the notes after the results.", "structure": {"cell": {"a": 9.556, "b": 12.222, "c": 5.733}, "sites": [["Cs", "4c", 0, 0.1679, 0.25], ["Cu", "8e", 0.365, 0, 0], ["Br", "4c", 0, 0.6316, 0.25], ["Br", "8g", 0.2201, 0.8839, 0.25]], "relaxed_in": "r²SCAN+rVV10", "starting_structure": "a measured one from the Crystallography Open Database"}, "values": {"r²SCAN_gap_without_the_coupling_eV": 1.93, "r²SCAN_gap_with_the_coupling_eV": 1.92, "valence_top_at": "Γ", "conduction_bottom_at": "Γ", "valence_spin_splitting_meV": 0, "valence_spin_splitting_coefficient_α_eV_Å": 0, "conduction_spin_splitting_meV": 0, "conduction_spin_splitting_coefficient_α_eV_Å": 0}, "measured": ["Measured: optical gap 3.89 eV (powder, photoluminescence excitation peak at room temperature)."], "ground_state": {"method": "r²SCAN+rVV10", "program": "dft", "energy_above_hull_meV_per_atom": 1, "magnetic_order": "none"}, "notes_on_the_results": {"notes": ["Without the coupling, neither edge is a threefold level that lies clear of the other bands, so no split-off energy is given.", "The remaining notes are on the crystal's structure and ground state.", "Its volume ends 5% smaller than in the measured structure from which it began, which is beyond the usual error."]}, "run_times": {"this_property": ["r²SCAN single point, 2 runs (12 atoms): 6 s (32 k-points) and 18 s (120 k-points) on 4 vCPUs (Intel Xeon 6975P-C).", "r²SCAN single point with band energies, 2 runs (12 atoms, 32 k-points): 9 s (bands at 4 k-points) and 12 s (bands at 55 k-points) on 4 vCPUs (Intel Xeon 6975P-C).", "r²SCAN+SOC single point with band energies (12 atoms, 32 k-points, with a search for the band edges over many further k-points): 9 s on 16 vCPUs (AMD EPYC).", "Together these used 5.4 vCPU-minutes."]}}